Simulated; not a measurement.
{"formula": "Cs3Na2CuAs2", "space_group": "P6_3/mmc", "property": "spin–orbit splittings at the band edges", "method": {"name": "r²SCAN with spin–orbit coupling", "program": "dft", "known_error": "In our tests on 11 semiconductors with no atom heavier than tellurium, r²SCAN's split-off energies were typically 5% under the measured ones (in Carrier and Wei, arXiv:cond-mat/0403409), while its gaps are usually too narrow, and its spin splittings have had only one test against measurement (Sakano et al., arXiv:1205.3005)."}, "notes": ["The bands, and so the gap, were made self-consistent with spin–orbit coupling, with no atom moved.", "The crystal has an inversion, which with time reversal keeps every level twofold, so no band's spins are split."], "caution": "The crystal's structure or ground state is in some doubt; see the notes after the results.", "values": {"r²SCAN_gap_without_the_coupling_eV": 0.73, "r²SCAN_gap_with_the_coupling_eV": 0.65, "valence_top_at": "Γ", "conduction_bottom_at": "Γ", "valence_spin_splitting_meV": 0, "valence_spin_splitting_coefficient_α_eV_Å": 0, "conduction_spin_splitting_meV": 0, "conduction_spin_splitting_coefficient_α_eV_Å": 0}, "structure": {"cell": {"a": 5.558, "c": 20.328}, "sites": [["Cs", "2c", "1/3", "2/3", 0.25], ["Cs", "4f", "1/3", "2/3", 0.0512], ["Na", "4e", 0, 0, 0.1524], ["Cu", "2d", "1/3", "2/3", 0.75], ["As", "4f", "1/3", "2/3", 0.6363]], "relaxed_in": "r²SCAN+rVV10", "starting_structure": "a calculated one, made by putting other elements into a structure from the Materials Project or the Crystallography Open Database and relaxing it with the learned potential PET-OMat"}, "ground_state": {"method": "r²SCAN+rVV10", "program": "dft", "energy_above_hull_meV_per_atom": 41, "magnetic_order": "none"}, "notes_on_the_results": {"notes": ["Without the coupling, neither edge is a threefold level that lies clear of the other bands, so no split-off energy is given.", "The remaining notes are on the crystal's structure and ground state.", "At its size, the gap in r²SCAN+rVV10 is typically 20 to 40% too narrow, by our tests, and can be under half the real one."]}, "run_times": {"this_property": ["r²SCAN single point, 2 runs (16 atoms): 13 s (32 k-points) and 13 s (98 k-points) on 4 vCPUs (Intel Xeon 6975P-C).", "r²SCAN single point with band energies, 2 runs (16 atoms, 72 k-points): 18 s (bands at 3 k-points) and 37 s (bands at 46 k-points) on 4 vCPUs (Intel Xeon).", "r²SCAN+SOC single point with band energies (16 atoms, 50 k-points, with a search for the band edges over many further k-points): 16 s on 16 vCPUs (AMD EPYC).", "Together these used 9.7 vCPU-minutes."]}}